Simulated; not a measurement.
{"formula": "SmNi4Si", "space_group": "Cmmm", "property": "electric field gradients and quadrupole couplings", "method": {"name": "r²SCAN", "program": "our DFT code", "known_error": "In our tests on 74 crystals, 83 quadrupole couplings of various elements lay typically 10% from the measured ones, and within 25% four times in five, though small ones can be far off."}, "notes": ["The gradients are for atoms at rest. Vzz is the tensor's principal value of largest size. A coupling is the size of eQVzz/h, for the isotope's tabulated quadrupole moment Q (Stone, IAEA, INDC(NDS)-0833, 2021). A site's number counts its element's sites in the structure's order.", "In our tests on five metals of lanthanides with 4f in the core, each relaxed in both codes, our DFT code's and VASP's gradients at atoms other than the lanthanide and Pt differed by up to a quarter, and small ones and their asymmetries by more.", "Any hyperfine field from the 4f moments of Sm is left out.", "The remaining notes are on the crystal's structure and ground state.", "Sm is calculated as trivalent, with its 4f electrons held in the core, so their moment and levels are left out. Its PAW file is pslibrary's, regenerated with an added f projector that was set by agreement with VASP."], "caution": "Some of these results are doubtful; see the notes after them.", "structure": {"cell": {"a": 5.086, "b": 8.167, "c": 3.922}, "sites": [["Sm", "2a", 0, 0, 0], ["Ni", "4f", 0.25, 0.25, 0.5], ["Ni", "4i", 0, 0.342, 0], ["Si", "2c", 0.5, 0, 0.5]], "relaxed_in": "r²SCAN", "starting_structure": "a calculated one from the Materials Project"}, "values": {"sites": {"Sm": {"Vzz_1e21_V_per_m2": null}, "Ni1": {"Vzz_1e21_V_per_m2": 2.43, "asymmetry": 0.2, "Vzz_axis": "at 53° to its shortest bond (to Si)", "isotope": "61Ni", "quadrupole_coupling_size_MHz": 9.51, "highest_NQR_line_MHz": 4.79}, "Ni2": {"Vzz_1e21_V_per_m2": 0.97, "asymmetry": 0.97, "isotope": "61Ni", "quadrupole_coupling_size_MHz": 3.81, "highest_NQR_line_MHz": 2.18}, "Si": {"Vzz_1e21_V_per_m2": 2.44, "asymmetry": 0.08}}}, "ground_state": {"method": "r²SCAN", "program": "our DFT code", "energy_above_hull_meV_per_atom": 0, "magnetic_order_without_4f_moments": "none"}, "notes_on_the_results": {"notes": ["In 10²¹ V/m², Vzz comes out as +13.7 (asymmetry 0.05) at Sm. That isn't given as a value, since the 4f electrons are frozen as a round shell, which leaves out their own gradient.", "By Löwdin's projections, Ni1's d orbitals hold 8.87 electrons, and dxy + dx²−y² − (dxz + dyz)/2 − dz² is −0.08, with z along the axis of Vzz; Ni2's d orbitals hold 8.89 electrons, and dxy + dx²−y² − (dxz + dyz)/2 − dz² is −0.07, with z along the axis of Vzz. These counts move charge from anions to cations, so they compare only between sites with like neighbours, and to about 0.03 electron. A positive imbalance makes Vzz more positive, but uneven p orbitals, which aren't counted, often outweigh it.", "The gradient at Ni1 and Ni2 is less sure than the known error says. In our repeats of gradients over 0.3 × 10²¹ V/m² that passed our other checks, our DFT code's and VASP's sizes differed by over a quarter at 17 of 48 sites of Ni and 12 of 44 of Ir, against 4% of all others.", "At Si, a coarser mesh of k-points may change the gradient by up to a quarter, or by 0.04 × 10²¹ V/m² where it is small.", "Where the asymmetry is near 1, Vzz's sign and axis say little."]}, "run_times": {"this_property": ["Our DFT code, r²SCAN single point with electric field gradients (6 atoms, 4,800 k-points): 24 s on 16 vCPUs (AMD EPYC).", "Our DFT code, r²SCAN single point with electric field gradients (6 atoms, 2,304 k-points): 42 s on 4 vCPUs (AMD EPYC).", "Our DFT code, r²SCAN single point (6 atoms, 1,100 k-points): 31 s on 4 vCPUs (AMD EPYC).", "Together these used 11 vCPU-minutes."]}}